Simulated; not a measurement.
{"formula": "AuPO4", "space_group": "C2/c", "property": "Seebeck coefficient against doping and temperature", "of": {"carriers": "holes"}, "method": {"name": "Boltzmann equation at a constant relaxation time, on r²SCAN's bands with spin–orbit coupling", "program": "The DFT code and BoltzTraP2 26.3.1"}, "notes": ["BoltzTraP2 interpolated the bands from 288 k-points that symmetry leaves distinct, and misses further points near the edges by about 1 meV.", "Each mass is that of one parabolic band with as many holes and the same conductivity or Seebeck coefficient.", "The values without an axis are for grains of all orientations side by side. In so low a symmetry the axes are the conductivity's principal ones, which are found anew at each doping and temperature.", "While one sign of carrier conducts, the coefficient depends on how the relaxation time changes with energy, and not on its length. The second set of values has scattering in proportion to the density of states, which in doped crystals missed measurements by more, nearly always falling short, and sometimes had the wrong sign.", "Doping only moves the Fermi level in the static crystal's bands, which is crude at 10²¹ per cm³. Phonon drag and polarons are left out, and whether the crystal can be so doped or so heated isn't calculated.", "The remaining notes are on the crystal's structure and ground state.", "In our tests on compounds of Rh, Ir, Pd, Pt or Au with oxygen or a halogen, the gap in r²SCAN was typically 30 to 50% narrower than HSE06's, which may itself be too wide."], "caution": "Some of these results are doubtful; see the notes after them.", "values": {"net_doping_per_cm3": [1e+18, 1e+19, 1e+20, 1e+21], "seebeck_coefficient_microvolt_per_K": {"300 K": [761, 563, 366, 176], "600 K": [811, 612, 414, 214], "900 K": [832, 633, 435, 234]}, "seebeck_coefficient_with_scattering_by_density_of_states_microvolt_per_K": {"300 K": [696, 498, 304, 137], "600 K": [797, 599, 401, 210], "900 K": [834, 636, 438, 241]}, "seebeck_coefficient_by_axis_microvolt_per_K": {"best conducting": {"300 K": [759, 560, 363, 172], "600 K": [806, 608, 410, 210], "900 K": [827, 628, 430, 229]}, "second": {"300 K": [768, 570, 373, 186], "600 K": [818, 620, 421, 220], "900 K": [836, 638, 439, 238]}, "third": {"300 K": [741, 543, 346, 156], "600 K": [807, 609, 410, 214], "900 K": [852, 653, 455, 259]}}, "conductivity_over_relaxation_time_1e18_per_ohm_m_s": {"300 K": [0.0088, 0.088, 0.87, 8.1], "600 K": [0.0066, 0.066, 0.65, 6.2], "900 K": [0.0052, 0.052, 0.52, 4.9]}, "conductivity_over_relaxation_time_by_axis_1e18_per_ohm_m_s": {"best conducting": {"300 K": [0.015, 0.15, 1.5, 14], "600 K": [0.011, 0.11, 1.1, 10], "900 K": [0.0085, 0.085, 0.85, 8.0]}, "second": {"300 K": [0.0096, 0.096, 0.95, 9.0], "600 K": [0.0077, 0.077, 0.76, 7.3], "900 K": [0.0062, 0.062, 0.62, 5.9]}, "third": {"300 K": [0.0015, 0.015, 0.15, 1.3], "600 K": [0.001, 0.01, 0.1, 0.94], "900 K": [0.00084, 0.0084, 0.084, 0.8]}}, "fermi_level_below_the_valence_band_top_eV": {"300 K": [-0.16, -0.1, -0.04, 0.03], "600 K": [-0.39, -0.27, -0.15, -0.02], "900 K": [-0.62, -0.44, -0.26, -0.08]}, "conductivity_mass_in_electron_masses": {"300 K": [3.2, 3.2, 3.2, 3.5], "600 K": [4.3, 4.3, 4.3, 4.6], "900 K": [5.4, 5.4, 5.4, 5.7]}, "seebeck_mass_in_electron_masses": {"300 K": [7.9, 7.9, 7.9, 7.8], "600 K": [5.8, 5.8, 5.8, 5.4], "900 K": [4.6, 4.6, 4.5, 4.3]}, "highest_power_factor_over_relaxation_time_1e10_W_per_m_K2_s": {"300 K": 25, "600 K": 28, "900 K": 27}, "doping_at_that_power_factor_per_cm3": {"300 K": 1e+21, "600 K": 1e+21, "900 K": 1e+21}, "seebeck_coefficient_at_that_power_factor_microvolt_per_K": {"300 K": 176, "600 K": 214, "900 K": 234}, "gap_of_these_bands_eV": 2.28}, "structure": {"cell": {"a": 7.73, "b": 5.743, "c": 7.73, "beta": 97.72}, "sites": [["Au", "4c", 0.25, 0.25, 0], ["P", "4e", 0, 0.0757, 0.25], ["O", "8f", 0.0205, 0.2267, 0.0882], ["O", "8f", 0.1693, 0.069, 0.7858]], "relaxed_in": "r²SCAN", "starting_structure": "a calculated one from the Materials Project"}, "ground_state": {"method": "r²SCAN", "program": "dft", "energy_above_hull_meV_per_atom": 0, "magnetic_order": "none"}, "notes_on_the_results": {"notes": ["The bands have a gap of 2.28 eV, against a gap of 2.24 eV without spin–orbit coupling.", "Within 0.3 eV of their top, the valence bands have maxima at Γ (one valley), at the zone-boundary point k = (1, 0, 0) (one valley), at the zone-boundary point k = (1, 0, 0) (one valley, 0.26 eV lower) and at a point near k = (0.61, 0.01, −0.31) (2 valleys, 0.26 eV lower). Here k is in the reciprocal axes of the conventional cell. Valleys with a barrier of under 15 meV between them count as one.", "The highest power factor is sought among the dopings of 10¹⁷ to 10²¹ per cm³ that give the coefficient the carriers' own sign, and leave the Fermi level within 0.5 eV of the gap. At 300, 600 and 900 K it is still rising at one of those limits."], "on_the_method": {"known_error": "In our only tests with gaps over 1 eV in r²SCAN, on three oxides and TiCoSb, whose gaps reach 2.2 eV, it fell short of all 14 measured coefficients, typically by a third."}}, "run_times": {"this_property": ["r²SCAN+SOC single point with band energies, 3 runs (12 atoms, 63 k-points): from 7 s (bands at 5 k-points) to 38 s (bands at 243 k-points) on 16 vCPUs (AMD EPYC), summing to 63 s.", "BoltzTraP2, band interpolation and Boltzmann transport (12 atoms, 8 bands, 288 irreducible k-points): 5 s on 4 vCPUs (AMD EPYC).", "BoltzTraP2, band interpolation and search for valleys (12 atoms, 8 bands, 288 irreducible k-points): 3 s on 4 vCPUs (AMD EPYC).", "Together these used 17 vCPU-minutes."]}}